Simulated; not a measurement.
{"formula": "CaYZnIn", "space_group": "P4mm", "property": "a calculation that gave no result", "of": {"calculation": "magnetocrystalline anisotropy", "settings": {"functional": "r2SCAN", "self-consistent": false}}, "method": {"name": "magnetocrystalline anisotropy, for the crystal as relaxed in r²SCAN", "program": "dft"}, "caution": "The crystal's structure or ground state is in some doubt; see the notes after the results.", "structure": {"cell": {"a": 3.661, "c": 7.578}, "sites": [["Ca", "1a", 0, 0, 0], ["Y", "1a", 0, 0, 0.4647], ["Zn", "1b", 0.5, 0.5, 0.2472], ["In", "1b", 0.5, 0.5, 0.7267]], "relaxed_in": "r²SCAN", "starting_structure": "a calculated one from the Alexandria database"}, "ground_state": {"method": "r²SCAN", "program": "dft", "energy_above_hull_meV_per_atom": 40, "magnetic_order": "ferromagnetic", "kind_of_order_is_decided_in_this_method": false}, "notes_on_the_results": {"notes": ["The anisotropy is not settled, since the spins' response to spin–orbit coupling could not be solved.", "The remaining notes are on the crystal's structure and ground state.", "The magnetic order is undecided, since a rougher run with opposed spins, which are slight within the atomic spheres, ended near or below parallel spins and wasn't followed up. DFT often gives a metal weak moments that the real one lacks, so this one's may not be real."]}, "run_times": {"this_calculation": ["r²SCAN single point with force-theorem magnetic anisotropy, stopped by an error (4 atoms, 432 k-points, spin-polarised): 23 s on 16 vCPUs (AMD EPYC)."]}}